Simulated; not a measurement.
{"formula": "AgBiFe2O6(O2)", "space_group": "P1", "property": "electric field gradients and quadrupole couplings", "method": {"name": "r²SCAN+U (U = 2.5 eV on Fe)", "program": "dft", "known_error": "In our tests on 74 crystals, none a known magnet or with a U, 83 quadrupole couplings lay typically 10% from the measured ones, but small ones can be far off, and in four salts with nearly degenerate d orbitals Fe's Mössbauer splittings were mostly 1.6 to 3 times too large."}, "notes": ["The gradients are for atoms at rest. Vzz is the tensor's principal value of largest size. A coupling is the size of eQVzz/h, for the isotope's tabulated quadrupole moment Q (Stone, IAEA, INDC(NDS)-0833, 2021, and for Bi arXiv:2503.19488). A site's number counts its element's sites in the structure's order. The gradients are calculated with harder PAW data than usual, which can change the gradients at elements other than Bi by about a tenth.", "Spin–orbit coupling is left out, which can move the gradients at and beside Bi. In our tests it moved some heavy elements' by next to nothing, and Bi's in Bi₂Se₃ by over half.", "The gradients are those of the magnetic state, whose order, uneven filling of the orbitals or slight distortion can give a site a gradient or an asymmetry that the structure's symmetry forbids. Where it makes a site's atoms differ, the largest is given. An NQR line leaves out the hyperfine field of that order, which would split it.", "The remaining notes are on the crystal's structure and ground state.", "In our tests on oxides, the gap in r²SCAN with a U missed measured ones by 0.5 eV on average, and was about as often too wide as too narrow.", "r²SCAN+U can choose the wrong magnetic order, or give one to a crystal that really has none."], "caution": "Some of these results are doubtful; see the notes after them.", "values": {"sites": {"Ag": {"Vzz_1e21_V_per_m2": 7.09, "asymmetry": 0.64}, "Bi": {"Vzz_1e21_V_per_m2": -19.6, "asymmetry": 0.92, "Vzz_axis": "at 87° to its shortest bond (to O)", "isotope": "209Bi", "quadrupole_coupling_size_MHz": 200, "highest_NQR_line_MHz": 30.9}, "Fe1": {"Vzz_1e21_V_per_m2": 5.74, "asymmetry": 0.52}, "Fe2": {"Vzz_1e21_V_per_m2": 7.07, "asymmetry": 0.45}, "O1": {"Vzz_1e21_V_per_m2": 9.1, "asymmetry": 0.84, "isotope": "17O", "quadrupole_coupling_size_MHz": 5.63, "highest_NQR_line_MHz": 1.53}, "O2": {"Vzz_1e21_V_per_m2": 18.7, "asymmetry": 0.23, "isotope": "17O", "quadrupole_coupling_size_MHz": 11.6, "highest_NQR_line_MHz": 3.43}, "O3": {"Vzz_1e21_V_per_m2": 6.08, "asymmetry": 0.24, "isotope": "17O", "quadrupole_coupling_size_MHz": 3.77, "highest_NQR_line_MHz": 1.12}, "O4": {"Vzz_1e21_V_per_m2": 21.2, "asymmetry": 0.78, "isotope": "17O", "quadrupole_coupling_size_MHz": 13.1, "highest_NQR_line_MHz": 3.61}, "O5": {"Vzz_1e21_V_per_m2": 8.36, "asymmetry": 0.47, "isotope": "17O", "quadrupole_coupling_size_MHz": 5.18, "highest_NQR_line_MHz": 1.49}, "O6": {"Vzz_1e21_V_per_m2": 10.9, "asymmetry": 0.81, "isotope": "17O", "quadrupole_coupling_size_MHz": 6.77, "highest_NQR_line_MHz": 1.85}, "O7": {"Vzz_1e21_V_per_m2": 7.82, "asymmetry": 0.04, "isotope": "17O", "quadrupole_coupling_size_MHz": 4.84, "highest_NQR_line_MHz": 1.45}, "O8": {"Vzz_1e21_V_per_m2": -8.11, "asymmetry": 0.76, "isotope": "17O", "quadrupole_coupling_size_MHz": 5.02, "highest_NQR_line_MHz": 1.38}}}, "structure": {"cell": {"a": 5.176, "b": 5.337, "c": 6.199, "alpha": 68.15, "beta": 79.24, "gamma": 85.45}, "sites": [["Ag", "1a", 0, 0, 0], ["Bi", "1a", 0.7202, 0.2356, 0.4101], ["Fe", "1a", 0.1661, 0.7362, 0.5416], ["Fe", "1a", 0.6193, 0.585, 0.7795], ["O", "1a", 0.0857, 0.0571, 0.2833], ["O", "1a", 0.3254, 0.7204, 0.0362], ["O", "1a", 0.3332, 0.4316, 0.7141], ["O", "1a", 0.4097, 0.6599, 0.2328], ["O", "1a", 0.4415, 0.907, 0.5714], ["O", "1a", 0.7088, 0.2727, 0.0322], ["O", "1a", 0.8848, 0.8774, 0.7515], ["O", "1a", 0.8933, 0.5498, 0.5281]], "relaxed_in": "r²SCAN+U (U = 2.5 eV on Fe)", "starting_structure": "a calculated one from the Alexandria database"}, "ground_state": {"method": "r²SCAN+U", "program": "dft", "energy_above_hull_meV_per_atom": 156, "magnetic_order": "antiferromagnetic"}, "notes_on_the_results": {"notes": ["By Löwdin's projections, Bi's p orbital along the axis of Vzz holds 0.55 electrons, and the two across it 0.51 each on average. These counts move charge from anions to cations, so they compare only between sites with like neighbours, and to about 0.03 electron. In our tests an imbalance of under 0.2 electron followed the gradient poorly.", "Where the asymmetry is near 1, Vzz's sign and axis say little.", "The remaining notes are on the crystal's structure and ground state.", "The electrons with a U may settle in several states, and this is the lowest that a search found in this cell."]}, "run_times": {"this_property": ["r²SCAN+U single point with electric field gradients (24 atoms, 144 k-points, spin-polarised, 800 eV cutoff): 2.5 min on 16 vCPUs (AMD EPYC).", "r²SCAN+U single point (24 atoms, 144 k-points, spin-polarised): 2.2 min on 16 vCPUs (AMD EPYC).", "Together these used 75 vCPU-minutes."]}}